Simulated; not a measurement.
{"series": "On β-ZrF₄(-111), one Zr atom takes one Cl after another", "what_changes": "their number", "about": "These values are gathered from the members' own records, and the series may have further members that aren't given here. A pair of members is compared in the methods that have both. The methods disagree on it if two put it in opposite orders, each by more than any stated margin, and it's otherwise too close to tell if one is within that margin. Signs are counted likewise. A percentage is null where the mean size is within the margin. Agreement between methods doesn't show that they're right.", "quantities": [{"quantity": "the energy to take up the last ligand from its acid, in eV", "methods_and_checks": ["A model of a step in thermal atomic layer etching. Materials and reagents are varied systematically, so this pair needn't be a known or workable etch. Each value is the energy of its equation's right side less the left, so a large positive one is a very unfavourable step. What isn't in square brackets is a gas. Each gas is the one written molecule, though some would condense or form dimers, as those of Al and Ga do strongly. Plane-wave PAW DFT, with no zero-point terms. Learned potentials proposed the structures, r²SCAN+rVV10 converged them, and any other method is a single point on those. RPBE has no dispersion term, so can put a state that dispersion binds, as it does a large adsorbed molecule, far too high. This sort missed our check against the temperatures at which chlorosilanes and TiCl₄ begin to etch fluoride powders, which tests only an order. Over 17 cases, the energy of an atom's whole removal from one flat face in r²SCAN+rVV10 put 28 of 38 like pairs (74%) in the measured order, where the mark was 75% and chance gives 50%. Those cases rest on seven slabs, and no other ligand or sort of surface was tested. With two or more ligands on the atom, one search alone can miss a far lower form. "], "members": [{"member": "1", "note": "[surface] + HCl → [Zr with 1 Cl] + HF.", "r²SCAN+rVV10": 0.27, "HSE06-D3(BJ)": 0.19, "rev-vdW-DF2": 0.29, "RPBE": 0.35, "ωB97M-V": 0.3}, {"member": "2", "note": "[Zr with 1 Cl] + HCl → [Zr with 2 Cl] + HF.", "r²SCAN+rVV10": 0.49, "HSE06-D3(BJ)": 0.36, "rev-vdW-DF2": 0.52, "RPBE": 0.73, "ωB97M-V": 0.52}, {"member": "3", "note": "[Zr with 2 Cl] + HCl → [Zr with 3 Cl] + HF.", "r²SCAN+rVV10": 0.49, "HSE06-D3(BJ)": 0.35, "rev-vdW-DF2": 0.47, "RPBE": 0.62, "ωB97M-V": 0.49}, {"member": "4", "note": "[Zr with 3 Cl] + HCl → [Zr with 4 Cl] + HF. By a learned potential, the surface with 4 Cl on its Zr atom and 4 F fewer is metastable by about 0.4 eV.", "r²SCAN+rVV10": 0.75, "HSE06-D3(BJ)": 0.71, "rev-vdW-DF2": 0.82, "RPBE": 1.26, "ωB97M-V": 0.71}], "agreement": {"margin": 0.03, "all methods but RPBE": {"on_each_member's_sign": {"agree": 4, "disagree": 0}, "on_each_pair's_order": {"agree": 5, "disagree": 0, "too_close_to_tell": 1}}, "all methods": {"on_each_member's_sign": {"agree": 4, "disagree": 0}, "on_each_pair's_order": {"agree": 5, "disagree": 0, "too_close_to_tell": 1}}, "HSE06-D3(BJ) against r²SCAN+rVV10": {"on_each_member's_sign": {"agree": 4, "disagree": 0}, "on_each_pair's_order": {"agree": 5, "disagree": 0, "too_close_to_tell": 1}, "mean_difference": -0.0975, "mean_absolute_difference_as_percent_of_the_mean_size": 19.5, "mean_absolute_difference_in_changes_between_members_as_percent_of_their_mean_size": 24.3}, "rev-vdW-DF2 against r²SCAN+rVV10": {"on_each_member's_sign": {"agree": 4, "disagree": 0}, "on_each_pair's_order": {"agree": 5, "disagree": 0, "too_close_to_tell": 1}, "mean_difference": 0.025, "mean_absolute_difference_as_percent_of_the_mean_size": 7.0, "mean_absolute_difference_in_changes_between_members_as_percent_of_their_mean_size": 19.4}, "ωB97M-V against r²SCAN+rVV10": {"on_each_member's_sign": {"agree": 4, "disagree": 0}, "on_each_pair's_order": {"agree": 5, "disagree": 0, "too_close_to_tell": 1}, "mean_difference": 0.005, "mean_absolute_difference_as_percent_of_the_mean_size": 5.0, "mean_absolute_difference_in_changes_between_members_as_percent_of_their_mean_size": 16.7}, "RPBE against r²SCAN+rVV10": {"on_each_member's_sign": {"agree": 4, "disagree": 0}, "on_each_pair's_order": {"agree": 5, "disagree": 0, "too_close_to_tell": 1}, "mean_difference": 0.24, "mean_absolute_difference_as_percent_of_the_mean_size": 48.0, "mean_absolute_difference_in_changes_between_members_as_percent_of_their_mean_size": 97.2}}}, {"quantity": "the energy for the atom to leave with its ligands, in eV", "methods_and_checks": ["A model of a step in thermal atomic layer etching. Materials and reagents are varied systematically, so this pair needn't be a known or workable etch. Each value is the energy of its equation's right side less the left, so a large positive one is a very unfavourable step. What isn't in square brackets is a gas. Each gas is the one written molecule, though some would condense or form dimers, as those of Al and Ga do strongly. Plane-wave PAW DFT, with no zero-point terms. Learned potentials proposed the structures, r²SCAN+rVV10 converged them, and any other method is a single point on those. RPBE has no dispersion term, so can put a state that dispersion binds, as it does a large adsorbed molecule, far too high. This sort missed our check against the temperatures at which chlorosilanes and TiCl₄ begin to etch fluoride powders, which tests only an order. Over 17 cases, the energy of an atom's whole removal from one flat face in r²SCAN+rVV10 put 28 of 38 like pairs (74%) in the measured order, where the mark was 75% and chance gives 50%. Those cases rest on seven slabs, and no other ligand or sort of surface was tested. With two or more ligands on the atom, one search alone can miss a far lower form. "], "members": [{"member": "1", "note": "[Zr with 1 Cl] → [vacancy] + ZrF₃Cl.", "r²SCAN+rVV10": 2.67, "HSE06-D3(BJ)": 2.37, "rev-vdW-DF2": 1.96, "RPBE": 0.4, "ωB97M-V": 2.66}, {"member": "2", "note": "[Zr with 2 Cl] → [vacancy] + ZrF₂Cl₂.", "r²SCAN+rVV10": 2.37, "HSE06-D3(BJ)": 2.16, "rev-vdW-DF2": 1.67, "RPBE": -0.09, "ωB97M-V": 2.36}, {"member": "3", "note": "[Zr with 3 Cl] → [vacancy] + ZrFCl₃.", "r²SCAN+rVV10": 2.08, "HSE06-D3(BJ)": 1.94, "rev-vdW-DF2": 1.42, "RPBE": -0.46, "ωB97M-V": 2.1}, {"member": "4", "note": "[Zr with 4 Cl] → [vacancy] + ZrCl₄. By a learned potential, the surface with 4 Cl on its Zr atom and 4 F fewer is metastable by about 0.4 eV.", "r²SCAN+rVV10": 1.53, "HSE06-D3(BJ)": 1.35, "rev-vdW-DF2": 0.81, "RPBE": -1.48, "ωB97M-V": 1.61}], "agreement": {"margin": 0.03, "all methods but RPBE": {"on_each_member's_sign": {"agree": 4, "disagree": 0}, "on_each_pair's_order": {"agree": 6, "disagree": 0}}, "all methods": {"on_each_member's_sign": {"agree": 1, "disagree": 3}, "on_each_pair's_order": {"agree": 6, "disagree": 0}}, "HSE06-D3(BJ) against r²SCAN+rVV10": {"on_each_member's_sign": {"agree": 4, "disagree": 0}, "on_each_pair's_order": {"agree": 6, "disagree": 0}, "mean_difference": -0.207, "mean_absolute_difference_as_percent_of_the_mean_size": 9.6, "mean_absolute_difference_in_changes_between_members_as_percent_of_their_mean_size": 13.7}, "rev-vdW-DF2 against r²SCAN+rVV10": {"on_each_member's_sign": {"agree": 4, "disagree": 0}, "on_each_pair's_order": {"agree": 6, "disagree": 0}, "mean_difference": -0.698, "mean_absolute_difference_as_percent_of_the_mean_size": 32.3, "mean_absolute_difference_in_changes_between_members_as_percent_of_their_mean_size": 5.1}, "ωB97M-V against r²SCAN+rVV10": {"on_each_member's_sign": {"agree": 4, "disagree": 0}, "on_each_pair's_order": {"agree": 6, "disagree": 0}, "mean_difference": 0.02, "mean_absolute_difference_as_percent_of_the_mean_size": 1.4, "mean_absolute_difference_in_changes_between_members_as_percent_of_their_mean_size": 8.1}, "RPBE against r²SCAN+rVV10": {"on_each_member's_sign": {"agree": 1, "disagree": 3}, "on_each_pair's_order": {"agree": 6, "disagree": 0}, "mean_difference": -2.57, "mean_absolute_difference_as_percent_of_the_mean_size": 118.8, "mean_absolute_difference_in_changes_between_members_as_percent_of_their_mean_size": 62.0}}}, {"quantity": "the energy of the whole removal from this site, in eV", "methods_and_checks": ["A model of a step in thermal atomic layer etching. Materials and reagents are varied systematically, so this pair needn't be a known or workable etch. Each value is the energy of its equation's right side less the left, so a large positive one is a very unfavourable step. What isn't in square brackets is a gas. Each gas is the one written molecule, though some would condense or form dimers, as those of Al and Ga do strongly. Plane-wave PAW DFT, with no zero-point terms. Learned potentials proposed the structures, r²SCAN+rVV10 converged them, and any other method is a single point on those. RPBE has no dispersion term, so can put a state that dispersion binds, as it does a large adsorbed molecule, far too high. This sort missed our check against the temperatures at which chlorosilanes and TiCl₄ begin to etch fluoride powders, which tests only an order. Over 17 cases, the energy of an atom's whole removal from one flat face in r²SCAN+rVV10 put 28 of 38 like pairs (74%) in the measured order, where the mark was 75% and chance gives 50%. Those cases rest on seven slabs, and no other ligand or sort of surface was tested. With two or more ligands on the atom, one search alone can miss a far lower form. "], "members": [{"member": "1", "note": "[surface] + HCl → [vacancy] + ZrF₃Cl + HF.", "r²SCAN+rVV10": 2.94, "HSE06-D3(BJ)": 2.56, "rev-vdW-DF2": 2.25, "RPBE": 0.76, "ωB97M-V": 2.96}, {"member": "2", "note": "[surface] + 2 HCl → [vacancy] + ZrF₂Cl₂ + 2 HF.", "r²SCAN+rVV10": 3.14, "HSE06-D3(BJ)": 2.71, "rev-vdW-DF2": 2.48, "RPBE": 1.0, "ωB97M-V": 3.18}, {"member": "3", "note": "[surface] + 3 HCl → [vacancy] + ZrFCl₃ + 3 HF.", "r²SCAN+rVV10": 3.34, "HSE06-D3(BJ)": 2.85, "rev-vdW-DF2": 2.7, "RPBE": 1.25, "ωB97M-V": 3.4}, {"member": "4", "note": "[surface] + 4 HCl → [vacancy] + ZrCl₄ + 4 HF.", "r²SCAN+rVV10": 3.53, "HSE06-D3(BJ)": 2.97, "rev-vdW-DF2": 2.91, "RPBE": 1.49, "ωB97M-V": 3.62}], "agreement": {"margin": 0.03, "all methods but RPBE": {"on_each_member's_sign": {"agree": 4, "disagree": 0}, "on_each_pair's_order": {"agree": 6, "disagree": 0}}, "all methods": {"on_each_member's_sign": {"agree": 4, "disagree": 0}, "on_each_pair's_order": {"agree": 6, "disagree": 0}}, "HSE06-D3(BJ) against r²SCAN+rVV10": {"on_each_member's_sign": {"agree": 4, "disagree": 0}, "on_each_pair's_order": {"agree": 6, "disagree": 0}, "mean_difference": -0.465, "mean_absolute_difference_as_percent_of_the_mean_size": 14.4, "mean_absolute_difference_in_changes_between_members_as_percent_of_their_mean_size": 30.5}, "rev-vdW-DF2 against r²SCAN+rVV10": {"on_each_member's_sign": {"agree": 4, "disagree": 0}, "on_each_pair's_order": {"agree": 6, "disagree": 0}, "mean_difference": -0.652, "mean_absolute_difference_as_percent_of_the_mean_size": 20.2, "mean_absolute_difference_in_changes_between_members_as_percent_of_their_mean_size": 11.7}, "ωB97M-V against r²SCAN+rVV10": {"on_each_member's_sign": {"agree": 4, "disagree": 0}, "on_each_pair's_order": {"agree": 6, "disagree": 0}, "mean_difference": 0.0525, "mean_absolute_difference_as_percent_of_the_mean_size": 1.6, "mean_absolute_difference_in_changes_between_members_as_percent_of_their_mean_size": 11.7}, "RPBE against r²SCAN+rVV10": {"on_each_member's_sign": {"agree": 4, "disagree": 0}, "on_each_pair's_order": {"agree": 6, "disagree": 0}, "mean_difference": -2.11, "mean_absolute_difference_as_percent_of_the_mean_size": 65.3, "mean_absolute_difference_in_changes_between_members_as_percent_of_their_mean_size": 23.9}}}, {"quantity": "the energy of the whole removal from the bulk crystal, in eV", "methods_and_checks": ["A model of a step in thermal atomic layer etching. Materials and reagents are varied systematically, so this pair needn't be a known or workable etch. Each value is the energy of its equation's right side less the left, so a large positive one is a very unfavourable step. What isn't in square brackets is a gas. Each gas is the one written molecule, though some would condense or form dimers, as those of Al and Ga do strongly. Plane-wave PAW DFT, with no zero-point terms. Learned potentials proposed the structures, r²SCAN+rVV10 converged them, and any other method is a single point on those. RPBE has no dispersion term, so can put a state that dispersion binds, as it does a large adsorbed molecule, far too high. This sort missed our check against the temperatures at which chlorosilanes and TiCl₄ begin to etch fluoride powders, which tests only an order. Over 17 cases, the energy of an atom's whole removal from one flat face in r²SCAN+rVV10 put 28 of 38 like pairs (74%) in the measured order, where the mark was 75% and chance gives 50%. Those cases rest on seven slabs, and no other ligand or sort of surface was tested. With two or more ligands on the atom, one search alone can miss a far lower form. "], "members": [{"member": "1", "note": "[Zr's share of the crystal] + HCl → ZrF₃Cl + HF.", "r²SCAN+rVV10": 2.79, "HSE06-D3(BJ)": 2.43, "rev-vdW-DF2": 2.12, "RPBE": 0.61, "ωB97M-V": 2.84}, {"member": "2", "note": "[Zr's share of the crystal] + 2 HCl → ZrF₂Cl₂ + 2 HF.", "r²SCAN+rVV10": 2.98, "HSE06-D3(BJ)": 2.58, "rev-vdW-DF2": 2.35, "RPBE": 0.85, "ωB97M-V": 3.06}, {"member": "3", "note": "[Zr's share of the crystal] + 3 HCl → ZrFCl₃ + 3 HF.", "r²SCAN+rVV10": 3.18, "HSE06-D3(BJ)": 2.72, "rev-vdW-DF2": 2.57, "RPBE": 1.1, "ωB97M-V": 3.28}, {"member": "4", "note": "[Zr's share of the crystal] + 4 HCl → ZrCl₄ + 4 HF.", "r²SCAN+rVV10": 3.38, "HSE06-D3(BJ)": 2.84, "rev-vdW-DF2": 2.78, "RPBE": 1.34, "ωB97M-V": 3.5}], "agreement": {"margin": 0.03, "all methods but RPBE": {"on_each_member's_sign": {"agree": 4, "disagree": 0}, "on_each_pair's_order": {"agree": 6, "disagree": 0}}, "all methods": {"on_each_member's_sign": {"agree": 4, "disagree": 0}, "on_each_pair's_order": {"agree": 6, "disagree": 0}}, "HSE06-D3(BJ) against r²SCAN+rVV10": {"on_each_member's_sign": {"agree": 4, "disagree": 0}, "on_each_pair's_order": {"agree": 6, "disagree": 0}, "mean_difference": -0.44, "mean_absolute_difference_as_percent_of_the_mean_size": 14.3, "mean_absolute_difference_in_changes_between_members_as_percent_of_their_mean_size": 30.5}, "rev-vdW-DF2 against r²SCAN+rVV10": {"on_each_member's_sign": {"agree": 4, "disagree": 0}, "on_each_pair's_order": {"agree": 6, "disagree": 0}, "mean_difference": -0.628, "mean_absolute_difference_as_percent_of_the_mean_size": 20.4, "mean_absolute_difference_in_changes_between_members_as_percent_of_their_mean_size": 11.7}, "ωB97M-V against r²SCAN+rVV10": {"on_each_member's_sign": {"agree": 4, "disagree": 0}, "on_each_pair's_order": {"agree": 6, "disagree": 0}, "mean_difference": 0.0875, "mean_absolute_difference_as_percent_of_the_mean_size": 2.8, "mean_absolute_difference_in_changes_between_members_as_percent_of_their_mean_size": 11.7}, "RPBE against r²SCAN+rVV10": {"on_each_member's_sign": {"agree": 4, "disagree": 0}, "on_each_pair's_order": {"agree": 6, "disagree": 0}, "mean_difference": -2.11, "mean_absolute_difference_as_percent_of_the_mean_size": 68.4, "mean_absolute_difference_in_changes_between_members_as_percent_of_their_mean_size": 23.9}}}, {"quantity": "the energy to take up the last ligand from another reagent, in eV", "methods_and_checks": ["A model of a step in thermal atomic layer etching. Materials and reagents are varied systematically, so this pair needn't be a known or workable etch. Each value is the energy of its equation's right side less the left, so a large positive one is a very unfavourable step. What isn't in square brackets is a gas. Each gas is the one written molecule, though some would condense or form dimers, as those of Al and Ga do strongly. Plane-wave PAW DFT, with no zero-point terms. Learned potentials proposed the structures, r²SCAN+rVV10 converged them, and any other method is a single point on those. RPBE has no dispersion term, so can put a state that dispersion binds, as it does a large adsorbed molecule, far too high. This sort missed our check against the temperatures at which chlorosilanes and TiCl₄ begin to etch fluoride powders, which tests only an order. Over 17 cases, the energy of an atom's whole removal from one flat face in r²SCAN+rVV10 put 28 of 38 like pairs (74%) in the measured order, where the mark was 75% and chance gives 50%. Those cases rest on seven slabs, and no other ligand or sort of surface was tested. With two or more ligands on the atom, one search alone can miss a far lower form. "], "members": [{"member": "1", "note": "[surface] + SiCl₄ → [Zr with 1 Cl] + SiFCl₃.", "r²SCAN+rVV10": -0.27, "HSE06-D3(BJ)": -0.24, "rev-vdW-DF2": -0.19, "RPBE": -0.11, "ωB97M-V": -0.23}, {"member": "2", "note": "[Zr with 1 Cl] + SiCl₄ → [Zr with 2 Cl] + SiFCl₃.", "r²SCAN+rVV10": -0.05, "HSE06-D3(BJ)": -0.08, "rev-vdW-DF2": 0.04, "RPBE": 0.27, "ωB97M-V": 0.0}, {"member": "3", "note": "[Zr with 2 Cl] + SiCl₄ → [Zr with 3 Cl] + SiFCl₃.", "r²SCAN+rVV10": -0.06, "HSE06-D3(BJ)": -0.08, "rev-vdW-DF2": -0.01, "RPBE": 0.16, "ωB97M-V": -0.04}, {"member": "4", "note": "[Zr with 3 Cl] + SiCl₄ → [Zr with 4 Cl] + SiFCl₃. By a learned potential, the surface with 4 Cl on its Zr atom and 4 F fewer is metastable by about 0.4 eV.", "r²SCAN+rVV10": 0.21, "HSE06-D3(BJ)": 0.28, "rev-vdW-DF2": 0.34, "RPBE": 0.8, "ωB97M-V": 0.19}], "agreement": {"margin": 0.03, "all methods but RPBE": {"on_each_member's_sign": {"agree": 2, "disagree": 1, "too_close_to_tell": 1}, "on_each_pair's_order": {"agree": 5, "disagree": 0, "too_close_to_tell": 1}}, "all methods": {"on_each_member's_sign": {"agree": 2, "disagree": 2}, "on_each_pair's_order": {"agree": 5, "disagree": 0, "too_close_to_tell": 1}}, "HSE06-D3(BJ) against r²SCAN+rVV10": {"on_each_member's_sign": {"agree": 4, "disagree": 0}, "on_each_pair's_order": {"agree": 5, "disagree": 0, "too_close_to_tell": 1}, "mean_difference": 0.0125, "mean_absolute_difference_as_percent_of_the_mean_size": 25.4, "mean_absolute_difference_in_changes_between_members_as_percent_of_their_mean_size": 24.1}, "rev-vdW-DF2 against r²SCAN+rVV10": {"on_each_member's_sign": {"agree": 2, "disagree": 1, "too_close_to_tell": 1}, "on_each_pair's_order": {"agree": 5, "disagree": 0, "too_close_to_tell": 1}, "mean_difference": 0.0875, "mean_absolute_difference_as_percent_of_the_mean_size": 59.3, "mean_absolute_difference_in_changes_between_members_as_percent_of_their_mean_size": 17.2}, "ωB97M-V against r²SCAN+rVV10": {"on_each_member's_sign": {"agree": 3, "disagree": 0, "too_close_to_tell": 1}, "on_each_pair's_order": {"agree": 5, "disagree": 0, "too_close_to_tell": 1}, "mean_difference": 0.0225, "mean_absolute_difference_as_percent_of_the_mean_size": 22.0, "mean_absolute_difference_in_changes_between_members_as_percent_of_their_mean_size": 15.9}, "RPBE against r²SCAN+rVV10": {"on_each_member's_sign": {"agree": 2, "disagree": 2}, "on_each_pair's_order": {"agree": 5, "disagree": 0, "too_close_to_tell": 1}, "mean_difference": 0.323, "mean_absolute_difference_as_percent_of_the_mean_size": 218.6, "mean_absolute_difference_in_changes_between_members_as_percent_of_their_mean_size": 95.9}}}, {"quantity": "the energy of the whole removal from this site by that reagent, in eV", "methods_and_checks": ["A model of a step in thermal atomic layer etching. Materials and reagents are varied systematically, so this pair needn't be a known or workable etch. Each value is the energy of its equation's right side less the left, so a large positive one is a very unfavourable step. What isn't in square brackets is a gas. Each gas is the one written molecule, though some would condense or form dimers, as those of Al and Ga do strongly. Plane-wave PAW DFT, with no zero-point terms. Learned potentials proposed the structures, r²SCAN+rVV10 converged them, and any other method is a single point on those. RPBE has no dispersion term, so can put a state that dispersion binds, as it does a large adsorbed molecule, far too high. This sort missed our check against the temperatures at which chlorosilanes and TiCl₄ begin to etch fluoride powders, which tests only an order. Over 17 cases, the energy of an atom's whole removal from one flat face in r²SCAN+rVV10 put 28 of 38 like pairs (74%) in the measured order, where the mark was 75% and chance gives 50%. Those cases rest on seven slabs, and no other ligand or sort of surface was tested. With two or more ligands on the atom, one search alone can miss a far lower form. "], "members": [{"member": "1", "note": "[surface] + SiCl₄ → [vacancy] + ZrF₃Cl + SiFCl₃.", "r²SCAN+rVV10": 2.4, "HSE06-D3(BJ)": 2.13, "rev-vdW-DF2": 1.77, "RPBE": 0.3, "ωB97M-V": 2.44}, {"member": "2", "note": "[surface] + 2 SiCl₄ → [vacancy] + ZrF₂Cl₂ + 2 SiFCl₃.", "r²SCAN+rVV10": 2.05, "HSE06-D3(BJ)": 1.84, "rev-vdW-DF2": 1.52, "RPBE": 0.08, "ωB97M-V": 2.13}, {"member": "3", "note": "[surface] + 3 SiCl₄ → [vacancy] + ZrFCl₃ + 3 SiFCl₃.", "r²SCAN+rVV10": 1.71, "HSE06-D3(BJ)": 1.54, "rev-vdW-DF2": 1.26, "RPBE": -0.14, "ωB97M-V": 1.84}, {"member": "4", "note": "[surface] + 4 SiCl₄ → [vacancy] + ZrCl₄ + 4 SiFCl₃.", "r²SCAN+rVV10": 1.36, "HSE06-D3(BJ)": 1.24, "rev-vdW-DF2": 0.99, "RPBE": -0.36, "ωB97M-V": 1.53}], "agreement": {"margin": 0.03, "all methods but RPBE": {"on_each_member's_sign": {"agree": 4, "disagree": 0}, "on_each_pair's_order": {"agree": 6, "disagree": 0}}, "all methods": {"on_each_member's_sign": {"agree": 2, "disagree": 2}, "on_each_pair's_order": {"agree": 6, "disagree": 0}}, "HSE06-D3(BJ) against r²SCAN+rVV10": {"on_each_member's_sign": {"agree": 4, "disagree": 0}, "on_each_pair's_order": {"agree": 6, "disagree": 0}, "mean_difference": -0.192, "mean_absolute_difference_as_percent_of_the_mean_size": 10.2, "mean_absolute_difference_in_changes_between_members_as_percent_of_their_mean_size": 14.2}, "rev-vdW-DF2 against r²SCAN+rVV10": {"on_each_member's_sign": {"agree": 4, "disagree": 0}, "on_each_pair's_order": {"agree": 6, "disagree": 0}, "mean_difference": -0.495, "mean_absolute_difference_as_percent_of_the_mean_size": 26.3, "mean_absolute_difference_in_changes_between_members_as_percent_of_their_mean_size": 24.9}, "ωB97M-V against r²SCAN+rVV10": {"on_each_member's_sign": {"agree": 4, "disagree": 0}, "on_each_pair's_order": {"agree": 6, "disagree": 0}, "mean_difference": 0.105, "mean_absolute_difference_as_percent_of_the_mean_size": 5.6, "mean_absolute_difference_in_changes_between_members_as_percent_of_their_mean_size": 12.7}, "RPBE against r²SCAN+rVV10": {"on_each_member's_sign": {"agree": 2, "disagree": 2}, "on_each_pair's_order": {"agree": 6, "disagree": 0}, "mean_difference": -1.91, "mean_absolute_difference_as_percent_of_the_mean_size": 101.6, "mean_absolute_difference_in_changes_between_members_as_percent_of_their_mean_size": 36.4}}}]}